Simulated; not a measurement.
{"formula": "Sc2VB6", "space_group": "P6/mmm", "property": "relaxed structure and formation energy", "method": {"name": "r²SCAN", "program": "dft", "known_error": "On magnetic metals in our tests, it missed measured formation enthalpies by 0.08 eV per atom and volumes by 2% on average. Its competing phases and elements may have used one too. Put on one zero, their energies agreed within 0.13 meV per atom in nine of ten, but about one magnetic run in fifty ended in another state."}, "notes": ["A learned potential took the relaxation's first steps, and DFT finished it. No distortion of lower symmetry was looked for, except any that an order of spins or orbitals brings, so the crystal may be unstable against one.", "The hull is built from a list of measured and predicted phases of these elements, in the same method. Most of those were relaxed by a learned potential and then loosely by DFT, which in a few left the potential's cell as it was.", "In our tests the cohesive energies of 22 transition metals missed by 0.4 eV per atom on average, and a compound carries its elements' errors in proportion.", "The states at the Fermi level are averaged over about 0.1 eV.", "The formation energy is relative to hcp Sc (ferromagnetic in r²SCAN, unlike the real metal; the moments lower that metal by about 40 meV per Sc atom), bcc V and α-rhombohedral B.", "Our list of phases has no other structure of this formula, so none was compared."], "caution": "Some of these results are doubtful; see the notes after them.", "values": {"formation_energy_eV_per_atom": -0.878, "energy_above_hull_meV_per_atom": 12, "cohesive_energy_eV_per_atom": 6.42, "band_gap_eV": 0.0, "states_at_fermi_level_per_eV_per_atom": 0.17, "unenhanced_sommerfeld_coefficient_mJ_per_K2_per_mol_of_atoms": 0.39, "density_g_per_cm3": 4.11, "volume_Å3_per_atom": 9.23, "magnetic_order": "antiferromagnetic", "kind_of_order_is_decided_in_this_method": true, "net_moment_μB_per_formula_unit": 0.0, "dimensions_of_bonding": 3, "is_polar": false, "nearest_neighbours_Å": {"B–B": 1.74, "V–B": 2.43, "Sc–B": 2.46}, "neighbours": {"Sc": "12 B at 2.46 Å, 5 Sc (3 at 3.07 and 2 at 3.38 Å) and 3 V at 3.07 Å", "V": "12 B at 2.43 Å and 6 Sc at 3.07 Å", "B": "3 B (2 at 1.74 and 1 at 1.85 Å), 2 V at 2.43 Å and 4 Sc at 2.46 Å"}, "shortest_distances_of_other_pairs_Å": {"V–V": 3.38}, "lowest_mixture_of_other_formulas": [{"formula": "ScVB4", "space_group": "P6/mmm", "share_of_atoms": 0.667, "formation_energy_eV_per_atom": -0.884, "structure_is_from": "OQMD"}, {"formula": "ScB2", "space_group": "P6/mmm", "share_of_atoms": 0.333, "formation_energy_eV_per_atom": -0.903, "structure_is_from": "the Materials Project"}], "energy_above_that_mixture_meV_per_atom": 12}, "structure": {"cell": {"a": 5.326, "c": 3.382}, "sites": [["Sc", "2c", "1/3", "2/3", 0], ["V", "1a", 0, 0, 0], ["B", "6k", 0.3268, 0, 0.5]], "relaxed_in": "r²SCAN", "before_relaxation": {"source": "a calculated one from the Alexandria database", "space_group": "P6/mmm", "cell": {"a": 5.336, "c": 3.357}, "sites": [["Sc", "2c", "1/3", "2/3", 0], ["V", "1a", 0, 0, 0], ["B", "6k", 0.3265, 0, 0.5]]}}, "notes_on_the_results": {"notes": ["The relaxed crystal is itself among the listed phases, one from Alexandria.", "Only some starts reach its moments, and DFT often gives such a metal moments that the real one lacks, so this one's may not be real.", "Its electrons could fill whole bands, but these overlap the next by at least 1.11 eV."]}, "run_times": {"relaxation_and_ground_state": ["The learned potential PET-OMat, first guess at the structure, which DFT may not use (9 atoms): 8 s on 4 vCPUs (Intel Xeon).", "r²SCAN single point, 11 runs: from 5 s (9 atoms, 528 k-points, light settings) to 13 s (18 atoms, 294 k-points, spin-polarised, light settings) on 4 vCPUs (AMD EPYC), summing to 87 s.", "r²SCAN single point, 3 runs (18 atoms, spin-polarised): from 7 s (264 k-points, light settings) to 10 s (800 k-points) on 16 vCPUs (AMD EPYC), summing to 27 s.", "r²SCAN relaxation, 2 runs (9 atoms, 539 k-points): 12 s (7 steps) and 14 s (9 steps) on 4 vCPUs (AMD EPYC).", "r²SCAN relaxation (18 atoms, 294 k-points, spin-polarised, 8 steps): 15 s on 16 vCPUs (AMD EPYC).", "r²SCAN single point with band energies (18 atoms, 800 k-points, bands at 132 k-points, spin-polarised): 14 s on 16 vCPUs (AMD EPYC).", "Together these used 23 vCPU-minutes."]}}